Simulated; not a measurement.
{"formula": "Hf(AsO4)F", "space_group": "C2/m", "property": "lattice thermal conductivity", "of": {"temperature_K": 300}, "method": {"name": "the phonons' Boltzmann equation with three-phonon, four-phonon and isotope scattering, and wave-like tunnelling between branches, on forces from r²SCAN", "program": "The DFT code, phono3py 4.13 and FourPhonon 1.3, with our own scripts for the force constants", "known_error": "In our test of r²SCAN near 300 K on 44 crystals that are bonded in three dimensions, it lay typically 13% above single crystals' measured values and 50% above polycrystals', and one in ten was off by a factor of 2."}, "notes": ["The crystal is taken as perfectly ordered, and any mixing of its elements on one kind of site, as in a solid solution, would usually lower the conductivity, and greatly if their masses differ widely.", "The conductivity is a mean over directions, for the perfect lattice as it is at 0 K, whether or not that survives to this temperature.", "The force constants were fitted to the forces in 100 randomly displaced supercells, with Born charges found by perturbation theory with r²SCAN.", "The strongest bonds set the cubic forces' share, which says little of a loosely held atom.", "The carriers' medians are weighted by the heat that each mode carries, and that of the free path needn't be the product of the other two. These medians follow whichever modes still carry the heat, so more scattering can raise them.", "Branches are counted from the lowest at each wavevector.", "The phonons' mesh has 630 wavevectors, and a listed mode's share of the heat is that of all its equivalent wavevectors together. The modes nearest Γ also stand for the longer waves that the mesh misses, so their shares, and those of the lowest frequencies, depend on the mesh.", "Tunnelling between branches is in the conductivity, and is left out of the shares of the heat and of the medians.", "An element's sites are numbered in the order in which the structure lists them.", "Wavevectors q are in the reciprocal axes of the conventional cell.", "The values leave out spin–orbit coupling.", "The remaining notes are on the crystal's structure and ground state.", "The gap in r²SCAN is typically 20 to 30% too narrow, by our tests."], "structure": {"cell": {"a": 8.796, "b": 6.658, "c": 6.416, "beta": 107.49}, "sites": [["Hf", "4i", 0.2153, 0, 0.1179], ["As", "4i", 0.3503, 0, 0.7064], ["O", "4i", 0.2308, 0, 0.4533], ["O", "4i", 0.4565, 0, 0.2644], ["O", "8j", 0.1962, 0.3142, 0.1401], ["F", "4i", 0.0239, 0, 0.8335]], "relaxed_in": "r²SCAN", "starting_structure": "a calculated one from the Alexandria database"}, "values": {"conductivity_W_per_m_K": 4.8, "conductivity_by_axis_W_per_m_K": {"a": 5.0, "b": 4.6, "c": 4.4}, "principal_conductivities_W_per_m_K": [4.1, 4.6, 5.8], "isotopically_pure_conductivity_W_per_m_K": 4.8, "conductivity_in_100_nm_grains_W_per_m_K": 3.6, "conductivity_by_axis_within_one_100_nm_grain_W_per_m_K": {"a": 3.7, "b": 3.5, "c": 3.3}, "frequency_below_which_heat_is_carried_in_100_nm_grains_cm-1": {"50%": 73, "90%": 243}, "percent_of_heat_by_the_lowest_three_branches_in_100_nm_grains": 69, "lattice_thermal_diffusivity_mm2_per_s": 2.0, "isochoric_heat_capacity_MJ_per_m3_K": 2.39, "heat_carriers": {"median_free_path_nm": 27, "median_speed_km_per_s": 3.0, "median_lifetime_ps": 8.1, "percent_of_heat_capacity_that_carries_half_the_heat": 1.1}, "frequency_below_which_heat_is_carried_cm-1": {"50%": 60, "90%": 184}, "percent_of_heat_by_frequency_cm-1": {"0 to 50": 32, "50 to 100": 44, "100 to 150": 10, "150 to 200": 4, "200 to 250": 2, "250 to 300": 1, "300 to 350": 1, "over 350": 5}, "percent_of_heat_by_branch": {"1": 26, "2": 33, "3": 19, "4": 2, "5": 3, "6": 2, "7 to 42": 16}, "modes_that_carry_the_most_heat": [{"branch": 2, "at": "q = (0, 1/7, 1/9)", "equivalent_wavevectors": 4, "frequency_cm-1": 38, "speed_km_per_s": 4.8, "lifetime_ps": 25, "percent_of_heat": 2.9}, {"branch": 2, "at": "q = (0, 0, 1/9)", "equivalent_wavevectors": 2, "frequency_cm-1": 20, "speed_km_per_s": 3.4, "lifetime_ps": 85, "percent_of_heat": 2.3}, {"branch": 3, "at": "q = (0, 1/7, 0)", "equivalent_wavevectors": 2, "frequency_cm-1": 48, "speed_km_per_s": 6.3, "lifetime_ps": 17, "percent_of_heat": 2.2}, {"branch": 3, "at": "q = (0, 0, 1/9)", "equivalent_wavevectors": 2, "frequency_cm-1": 39, "speed_km_per_s": 6.4, "lifetime_ps": 22, "percent_of_heat": 2.2}, {"branch": 3, "at": "q = (1/5, 1/7, 0)", "equivalent_wavevectors": 4, "frequency_cm-1": 60, "speed_km_per_s": 5.3, "lifetime_ps": 14, "percent_of_heat": 2.1}, {"branch": 3, "at": "q = (1/5, 0, 0)", "equivalent_wavevectors": 2, "frequency_cm-1": 53, "speed_km_per_s": 6.5, "lifetime_ps": 14, "percent_of_heat": 2.0}, {"branch": 2, "at": "q = (1/5, 0, 0)", "equivalent_wavevectors": 2, "frequency_cm-1": 25, "speed_km_per_s": 3.1, "lifetime_ps": 53, "percent_of_heat": 1.7}, {"branch": 1, "at": "q = (1/5, 0, 0)", "equivalent_wavevectors": 2, "frequency_cm-1": 19, "speed_km_per_s": 2.3, "lifetime_ps": 97, "percent_of_heat": 1.7}], "heat_capacity_weighted_anharmonic_linewidth_percent_of_frequency": 2.7, "cubic_forces_at_classical_thermal_displacements_percent_of_harmonic": 14, "four_phonon_percent_of_heat_carrying_phonons_scattering": 11, "tunnelling_percent_of_conductivity": 8}, "ground_state": {"method": "r²SCAN", "program": "dft", "energy_above_hull_meV_per_atom": 0, "magnetic_order": "none"}, "notes_on_the_results": {"notes": ["The direction of the lowest principal value lies 24° from c.", "The conductivity would be 15% higher without four-phonon scattering, and unchanged in the relaxation-time approximation.", "Our own correction for the longest sound waves, which phono3py's mesh samples poorly, gives 12% of the conductivity.", "The grains' walls are taken to scatter every phonon. The conductivity in grains includes 0.37 W/(m K) of tunnelling, which was calculated again with the walls' scattering added to the modes' widths. The values by axis within one grain include tunnelling.", "Tunnelling isn't calculated again for the mean values without four-phonon scattering and with one isotope of each element, but is held at 0.37 W/(m K).", "By the fitted force constants, the lowest optical mode at Γ is 92 cm⁻¹, with 76% of its kinetic energy on O (39% on O2 and 32% on O3) and 21% on F; and the lowest mode of the waves that double the cell, at q = (0, 0, 1/2), is 49 cm⁻¹, moving the atoms mostly along b, with 48% of its kinetic energy on Hf, 28% on O (18% on O2) and 22% on As. A mode can be low because its atoms are heavy, so these shares needn't show which atom is held most loosely.", "A separate calculation of its harmonic spectrum, by frozen waves, found no imaginary mode at its own wavevectors."]}, "run_times": {"this_property": ["Drawing of randomly displaced supercells: 2 s on 4 vCPUs (AMD EPYC).", "r²SCAN single point, 56 runs: from 11 s (42 atoms, 4 k-points) to 27 s (70 atoms, 4 k-points) on 4 vCPUs (AMD EPYC), summing to 19 min.", "r²SCAN single point, 48 runs: from 8 s (56 atoms, 2×2×2 k-mesh) to 18 s (70 atoms, 12 k-points) on 16 vCPUs (AMD EPYC), summing to 9.9 min.", "r²SCAN DFPT permittivity and Born charges with their ground state (14 atoms, 48 k-points, further k-points of its own for the field's response): 14 s on 16 vCPUs (AMD EPYC).", "phono3py and FourPhonon, phonon Boltzmann transport with three-phonon scattering and randomly sampled four-phonon processes, after a fit of force constants to given forces (14 atoms, 630 three-phonon q-points): 6.1 min on 16 vCPUs (AMD EPYC).", "Together these used 5.6 vCPU-hours."]}}